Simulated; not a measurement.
{"formula": "Sr4CaB3N6", "space_group": "Im-3m", "property": "relaxed structure and formation energy", "method": {"name": "r²SCAN", "program": "dft", "known_error": "On compounds other than oxides and halides in our tests, it missed measured formation enthalpies by 0.06 eV per atom and volumes by 1.6% on average. Its competing phases and elements may have used any of our builds. Put on one zero, their energies agreed within 0.13 meV per atom in nine of ten, but about one magnetic run in fifty ended in another state."}, "notes": ["A learned potential took the relaxation's first steps, and DFT finished it. No distortion of lower symmetry was looked for, except any that an order of spins or orbitals brings, so the crystal may be unstable against one.", "The hull is built from a list of measured and predicted phases of these elements, in the same method. Most of those were relaxed by a learned potential and then loosely by DFT, which in a few left the potential's cell as it was.", "The states at the Fermi level are averaged over about 0.1 eV.", "The formation energy is relative to fcc Sr (ferromagnetic in r²SCAN, unlike the real metal; the moments lower that metal by about 8 meV per Sr atom), fcc Ca, α-rhombohedral B and N₂ molecules.", "Our list of phases has no other structure of this formula, so none was compared."], "values": {"formation_energy_eV_per_atom": -1.243, "energy_above_hull_meV_per_atom": 15, "cohesive_energy_eV_per_atom": 5.28, "band_gap_eV": 0.0, "states_at_fermi_level_per_eV_per_atom": 0.48, "unenhanced_sommerfeld_coefficient_mJ_per_K2_per_mol_of_atoms": 1.12, "density_g_per_cm3": 3.84, "volume_Å3_per_atom": 15.67, "magnetic_order": "none", "dimensions_of_bonding": 3, "is_polar": false, "nearest_neighbours_Å": {"B–N": 1.35, "Ca–N": 2.45, "Sr–N": 2.74}, "neighbours": {"Sr": "6 N at 2.74 Å [SrN₆ octahedron, angles 78 to 102°]", "Ca": "6 N at 2.45 Å [CaN₆ octahedron]", "B": "2 N at 1.35 Å (180° apart)", "N": "1 B at 1.35 Å, 1 Ca at 2.45 Å and 4 Sr at 2.74 Å"}, "shortest_distances_of_other_pairs_Å": {"Sr–Ca": 3.29, "Sr–Sr": 3.8}, "lowest_mixture_of_other_formulas": [{"formula": "Sr3B2N4", "space_group": "P2_12_12_1", "share_of_atoms": 0.75, "formation_energy_eV_per_atom": -1.288, "structure_is_from": "OQMD"}, {"formula": "Ca3B2N4", "space_group": "Cmce", "share_of_atoms": 0.214, "formation_energy_eV_per_atom": -1.361, "structure_is_from": "the Materials Project"}, {"formula": "Sr", "share_of_atoms": 0.036}], "energy_above_that_mixture_meV_per_atom": 15}, "structure": {"cell": {"a": 7.599}, "sites": [["Sr", "8c", 0.25, 0.25, 0.25], ["Ca", "2a", 0, 0, 0], ["B", "6b", 0, 0.5, 0.5], ["N", "12e", 0.3219, 0, 0]], "relaxed_in": "r²SCAN", "before_relaxation": {"source": "a guess, made by putting other elements into another crystal's structure, and relaxing or resizing it with learned potentials", "space_group": "Im-3m", "cell": {"a": 7.572}, "sites": [["Sr", "8c", 0.25, 0.25, 0.25], ["Ca", "2a", 0, 0, 0], ["B", "6b", 0, 0.5, 0.5], ["N", "12e", 0.3213, 0, 0]]}}, "notes_on_the_results": {"notes": ["Through its 6 N, Sr shares faces with 2 Ca, edges with 6 Sr, and corners with 6 Sr (Sr–N–Sr 157°). Through its 6 N, Ca shares faces with 8 Sr. That count leaves out B.", "The relaxed crystal is itself among the listed phases, one built by analogy with a form of LiSr₄B₃N₆.", "No moments survive from a start with parallel spins.", "Its Fermi level lies about 1.1 eV above a gap of about 2.6 eV, with 1 electron between them for every 14 atoms."]}, "run_times": {"relaxation_and_ground_state": ["The learned potential PET-MAD, first guess at the structure, which DFT may not use (14 atoms): 7 s on 4 vCPUs (Intel Xeon).", "r²SCAN single point, 4 runs (14 atoms): from 10 s (6×6×6 k-mesh, light settings) to 18 s (8×8×8 k-mesh) on 4 vCPUs (AMD EPYC), summing to 55 s.", "r²SCAN relaxation (14 atoms, 6×6×6 k-mesh, 5 steps): 6 s on 16 vCPUs (AMD EPYC).", "r²SCAN single point with band energies (14 atoms, 6×6×6 k-mesh, bands at 50 k-points): 13 s on 4 vCPUs (AMD EPYC).", "Together these used 6.6 vCPU-minutes."]}}